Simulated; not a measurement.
{"material": "amorphous Al₀.₅Ga₀.₅O₁.₂₉N₀.₁₄ on Si", "family": "amorphous insulators on silicon, germanium and other cubic channels", "design": {"channel": "Si", "host": "Ga", "guest": "Al", "share": 0.5, "nitrogen": 0.1}, "what": "one periodic stack of amorphous Al₀.₅Ga₀.₅O₁.₂₉N₀.₁₄ and Si(001), with two interfaces", "formula": "Al29Ga29N10O88Si88", "method": "A stack is periodic, with two abrupt interfaces on Si(001), and has no native oxide, interlayer, hydrogen or fixed charge. The insulator has just enough extra anions to take the electrons of the faces' cut bonds. The insulator was melted and quenched between the faces by the learned potential PET-MAD, with every mass set to 25 u, under restraints that keep the channel whole, its back bonds free of anions, the anions apart and the film unpolarised. Then r²SCAN relaxed it for up to about eight steps at one k-point, with the channel's inner planes held, and lined up the two sides by the potentials at their atoms. The insulator's edges are medians over 6 cells of the glass alone, which PET-MAD quenched and r²SCAN relaxed. They are from PBE0 with 1/ε∞ of exact exchange, in one snapshot of PET-MAD's zero-point and 300 K vibrations. The channel's edges are HSE06's at r²SCAN's lattice, with the valence edge raised as spin–orbit coupling raises r²SCAN's. The code is our DFT code, but for the channel's lattice and spin–orbit shift and the glass's ε∞, which are VASP's.", "check_against_measurements": {"summary": "This method failed its check, against internal photoemission from one group on 12 channels and photoemission from seven groups on silicon. Between channels, a change in the insulator's conduction edge over the channel's valence edge was 0.68 eV off (root mean square), where 0.5 was allowed and predicting no change gives 0.70. A change of insulator was 0.69 eV off for electrons, against 0.64, and 0.87 for holes, against 0.92. Without silica, both were about twice as far off as predicting no change. Against internal photoemission, the conduction edges of insulators other than silica lay 0.5 eV too low on silicon, on average, and 0.5 eV too high on germanium. Barriers for holes were 0.7 eV too high on average, and Al₂O₃'s and HfO₂'s on silicon 0.9 to 2.3 eV too high. Nine of the alloy channels weren't compared, SiGe among them. The channel's gap, which the barrier for electrons subtracts, is unchecked, as are the density, the permittivity and the bonds.", "properties": {}}, "caveats": ["The potential feels no long-range field, and it sets where the ions near the interface end up, and so the interface's dipole. Melting eight pairs again in r²SCAN moved their mean barriers by up to 0.7 eV, and the standard errors leave that out.", "A stack has a gap if r²SCAN gives it over 0.3 eV at its one k-point. The others are averaged in, and the mean is unsound if they are the majority.", "By our own rule, a cell is partly crystallised if its cations' strongest Bragg peak is over half a perfect crystal's. Glassy ones have 0.15 to 0.4 of it, and some lie between.", "The hybrid's gaps of these glasses can miss those of real films by about 2 eV either way. Silica's is 9.9 eV against a measured 8.9 (Afanas'ev and Stesmans, 2000)."], "against_photoemission": "This very pair wasn't compared. In the check's Al₂O₃ on Si, the insulator's conduction edge over the channel's valence edge is 1.37 eV below the median of 4 series of measurements (whose values span 0.6 eV), and the barrier for holes is 1.87 eV above the median of 6 series of measurements (whose values span 1.0 eV). In the check's Al₂Hf₂O₇ on Si, the insulator's conduction edge over the channel's valence edge is 0.76 eV below one group's measured value, and the barrier for holes is 1.77 eV above one group's measured value. In the check's AlLaO₃ on Si, the insulator's conduction edge over the channel's valence edge is within 0.1 eV of one group's measured value, and the barrier for holes is 0.36 eV above what follows from that group's gap of the insulator. Nitrogen moves the valence edge, and this design may miss by another amount.", "this_stack": {"electron_barrier_ev": null, "hole_barrier_ev": null, "r2scan_gap_at_one_k_point_ev": 0.07}, "mean_of_all_stacks": {"electron_barrier_ev": null, "hole_barrier_ev": null, "percent_with_a_gap": 30.0}, "partly_crystallised": false, "strongest_bragg_peak_of_the_cations": 0.217, "mean_atom_of_the_channel_faces": {"bonds_to_insulator_anions": 2.0, "bonds_to_insulator_cations": 0.062, "bonds_along_the_face": 0.0, "share_with_under_four_bonds": 0.0}, "largest_force_left_ev_angstrom": 0.081, "quench_ps": 14.1, "structure_from_learned_potential": {"lattice_angstrom": [[10.88, 0.0, 0.0], [0.0, 10.88, 0.0], [0.0, 0.0, 32.38]], "sites_fractional": [["Si", 0.9759, 0.9547, 0.424], ["Si", 0.2664, 0.2633, 0.4167], ["Si", 0.9705, 0.4802, 0.4249], ["Si", 0.2617, 0.7663, 0.4184], ["Si", 0.4638, 0.9822, 0.4209], ["Si", 0.767, 0.2653, 0.4173], ["Si", 0.4795, 0.4675, 0.4183], ["Si", 0.7705, 0.74, 0.4242], ["Si", 0.1183, 0.3775, 0.3812], ["Si", 0.3679, 0.1188, 0.3748], ["Si", 0.1202, 0.8697, 0.3772], ["Si", 0.372, 0.6184, 0.3797], ["Si", 0.6248, 0.3703, 0.3759], ["Si", 0.8786, 0.1147, 0.3818], ["Si", 0.6227, 0.8664, 0.3855], ["Si", 0.8746, 0.6165, 0.3766], ["Si", 0.9997, 0.2456, 0.3382], ["Si", 0.2423, 0.9959, 0.3347], ["Si", 0.9969, 0.7447, 0.3355], ["Si", 0.2446, 0.4984, 0.3371], ["Si", 0.498, 0.2459, 0.3351], ["Si", 0.7456, 0.9943, 0.3395], ["Si", 0.4995, 0.7481, 0.3386], ["Si", 0.7472, 0.498, 0.3349], ["Si", 0.125, 0.125, 0.294], ["Si", 0.375, 0.375, 0.294], ["Si", 0.125, 0.625, 0.294], ["Si", 0.375, 0.875, 0.294], ["Si", 0.625, 0.125, 0.294], ["Si", 0.875, 0.375, 0.294], ["Si", 0.625, 0.625, 0.294], ["Si", 0.875, 0.875, 0.294], ["Si", 0.0, 0.0, 0.252], ["Si", 0.25, 0.25, 0.252], ["Si", 0.0, 0.5, 0.252], ["Si", 0.25, 0.75, 0.252], ["Si", 0.5, 0.0, 0.252], ["Si", 0.75, 0.25, 0.252], ["Si", 0.5, 0.5, 0.252], ["Si", 0.75, 0.75, 0.252], ["Si", 0.125, 0.375, 0.21], ["Si", 0.375, 0.125, 0.21], ["Si", 0.125, 0.875, 0.21], ["Si", 0.375, 0.625, 0.21], ["Si", 0.625, 0.375, 0.21], ["Si", 0.875, 0.125, 0.21], ["Si", 0.625, 0.875, 0.21], ["Si", 0.875, 0.625, 0.21], ["Si", 0.0, 0.25, 0.168], ["Si", 0.25, 0.0, 0.168], ["Si", 0.0, 0.75, 0.168], ["Si", 0.25, 0.5, 0.168], ["Si", 0.5, 0.25, 0.168], ["Si", 0.75, 0.0, 0.168], ["Si", 0.5, 0.75, 0.168], ["Si", 0.75, 0.5, 0.168], ["Si", 0.125, 0.125, 0.126], ["Si", 0.375, 0.375, 0.126], ["Si", 0.125, 0.625, 0.126], ["Si", 0.375, 0.875, 0.126], ["Si", 0.625, 0.125, 0.126], ["Si", 0.875, 0.375, 0.126], ["Si", 0.625, 0.625, 0.126], ["Si", 0.875, 0.875, 0.126], ["Si", 0.0002, 0.9993, 0.0821], ["Si", 0.2546, 0.2499, 0.0825], ["Si", 0.9973, 0.5004, 0.0808], ["Si", 0.2512, 0.7515, 0.0817], ["Si", 0.4995, 0.0001, 0.084], ["Si", 0.7502, 0.2585, 0.0819], ["Si", 0.4979, 0.4973, 0.0839], ["Si", 0.7567, 0.7477, 0.0832], ["Si", 0.1342, 0.379, 0.0397], ["Si", 0.3901, 0.133, 0.0394], ["Si", 0.125, 0.8751, 0.0368], ["Si", 0.3808, 0.6231, 0.0407], ["Si", 0.6206, 0.384, 0.0383], ["Si", 0.8789, 0.132, 0.041], ["Si", 0.6352, 0.8811, 0.0452], ["Si", 0.8695, 0.6243, 0.0351], ["Si", 0.028, 0.2358, 0.9989], ["Si", 0.246, 0.0232, 0.0003], ["Si", 0.0206, 0.7252, 0.9926], ["Si", 0.2366, 0.5247, 0.9955], ["Si", 0.5382, 0.2313, 0.992], ["Si", 0.7326, 0.0263, 0.0003], ["Si", 0.526, 0.743, 0.0037], ["Si", 0.7099, 0.5328, 0.9902], ["Al", 0.5269, 0.7954, 0.6148], ["O", 0.1408, 0.5809, 0.8645], ["Ga", 0.4428, 0.4211, 0.7333], ["Ga", 0.904, 0.9903, 0.702], ["O", 0.0196, 0.0219, 0.9195], ["Al", 0.3667, 0.8576, 0.9322], ["O", 0.2529, 0.2916, 0.6247], ["O", 0.8595, 0.6516, 0.5478], ["O", 0.7694, 0.9833, 0.523], ["Al", 0.9614, 0.529, 0.6484], ["O", 0.4346, 0.833, 0.9788], ["Al", 0.6368, 0.5385, 0.6567], ["Al", 0.0516, 0.9954, 0.8668], ["O", 0.1238, 0.6195, 0.9855], ["Al", 0.5315, 0.5152, 0.8432], ["O", 0.9545, 0.7922, 0.6113], ["O", 0.2935, 0.5247, 0.6036], ["O", 0.0109, 0.3909, 0.7277], ["O", 0.1633, 0.1929, 0.7013], ["N", 0.995, 0.5381, 0.4728], ["O", 0.0448, 0.557, 0.6029], ["O", 0.7968, 0.9272, 0.8014], ["O", 0.4903, 0.2569, 0.7373], ["Ga", 0.1314, 0.8598, 0.5125], ["O", 0.0162, 0.0088, 0.7477], ["Al", 0.0271, 0.2735, 0.6896], ["O", 0.6756, 0.8479, 0.6021], ["O", 0.516, 0.0212, 0.5623], ["Al", 0.9045, 0.901, 0.9297], ["O", 0.4901, 0.3885, 0.5483], ["Ga", 0.3214, 0.0931, 0.49], ["O", 0.8658, 0.3714, 0.431], ["Ga", 0.6377, 0.7423, 0.9176], ["O", 0.9979, 0.8446, 0.8652], ["O", 0.8215, 0.0371, 0.6077], ["Ga", 0.0046, 0.6729, 0.8868], ["Ga", 0.7576, 0.2397, 0.5105], ["O", 0.6163, 0.4308, 0.6154], ["Al", 0.9588, 0.2572, 0.834], ["Ga", 0.1763, 0.0474, 0.7314], ["Al", 0.246, 0.2152, 0.8552], ["O", 0.1991, 0.5373, 0.7765], ["O", 0.0549, 0.1328, 0.599], ["Ga", 0.28, 0.6811, 0.5764], ["O", 0.3721, 0.2393, 0.8256], ["Ga", 0.3542, 0.6307, 0.7838], ["Ga", 0.4684, 0.511, 0.5912], ["O", 0.2788, 0.9934, 0.949], ["Al", 0.6615, 0.1973, 0.7375], ["Al", 0.6869, 0.0133, 0.5676], ["Ga", 0.2977, 0.6118, 0.8874], ["O", 0.4987, 0.8472, 0.8984], ["Al", 0.9204, 0.0178, 0.5161], ["N", 0.2575, 0.4772, 0.4958], ["O", 0.3455, 0.7493, 0.7473], ["O", 0.819, 0.9417, 0.9711], ["Ga", 0.6534, 0.497, 0.7635], ["O", 0.3172, 0.0388, 0.7666], ["O", 0.9485, 0.4418, 0.8095], ["O", 0.9845, 0.7611, 0.9431], ["O", 0.8828, 0.6625, 0.8384], ["O", 0.7747, 0.8362, 0.8975], ["N", 0.6228, 0.6589, 0.9693], ["O", 0.0198, 0.9435, 0.5514], ["Al", 0.9704, 0.248, 0.5722], ["Al", 0.8938, 0.0633, 0.7837], ["Al", 0.3617, 0.3679, 0.9242], ["O", 0.7091, 0.2086, 0.4591], ["Ga", 0.1131, 0.4728, 0.8218], ["Ga", 0.8617, 0.6611, 0.71], ["N", 0.6367, 0.1231, 0.9781], ["O", 0.9137, 0.5332, 0.9009], ["O", 0.0291, 0.9489, 0.6606], ["O", 0.1431, 0.1357, 0.9824], ["Al", 0.5022, 0.783, 0.8478], ["O", 0.274, 0.019, 0.6018], ["O", 0.2786, 0.9457, 0.5161], ["O", 0.3624, 0.8727, 0.4299], ["O", 0.1896, 0.7322, 0.4616], ["Al", 0.9832, 0.9784, 0.6056], ["O", 0.9655, 0.0871, 0.8342], ["Al", 0.3818, 0.9002, 0.7416], ["O", 0.0247, 0.9716, 0.4739], ["O", 0.8615, 0.3193, 0.8724], ["Ga", 0.7901, 0.1745, 0.6411], ["O", 0.9903, 0.288, 0.9537], ["O", 0.2603, 0.9283, 0.7014], ["Ga", 0.7944, 0.7674, 0.6329], ["Al", 0.3703, 0.9563, 0.5622], ["Ga", 0.3012, 0.9151, 0.6464], ["O", 0.1066, 0.337, 0.5622], ["O", 0.5498, 0.8629, 0.8052], ["O", 0.5344, 0.641, 0.6302], ["O", 0.2639, 0.7498, 0.9146], ["N", 0.4821, 0.5099, 0.7838], ["N", 0.317, 0.1919, 0.5408], ["Ga", 0.5236, 0.0464, 0.68], ["O", 0.8433, 0.3035, 0.6042], ["N", 0.0364, 0.6304, 0.6919], ["Al", 0.143, 0.5982, 0.4918], ["Al", 0.2167, 0.1677, 0.5908], ["N", 0.8001, 0.5969, 0.6555], ["Ga", 0.437, 0.1599, 0.7835], ["O", 0.7505, 0.4384, 0.9541], ["Ga", 0.2243, 0.3267, 0.5156], ["O", 0.9117, 0.1654, 0.681], ["Al", 0.1724, 0.1058, 0.9265], ["O", 0.2554, 0.25, 0.9091], ["O", 0.2912, 0.4119, 0.7041], ["O", 0.4077, 0.4706, 0.8801], ["Ga", 0.141, 0.5107, 0.7227], ["Ga", 0.4916, 0.2107, 0.5518], ["O", 0.3721, 0.6866, 0.8378], ["Al", 0.9963, 0.6806, 0.5708], ["O", 0.195, 0.0657, 0.8699], ["O", 0.2153, 0.7737, 0.6307], ["O", 0.7724, 0.4109, 0.5276], ["O", 0.0452, 0.3853, 0.65], ["O", 0.4713, 0.3015, 0.9541], ["O", 0.2821, 0.4872, 0.9488], ["O", 0.9047, 0.23, 0.7822], ["O", 0.474, 0.9059, 0.651], ["O", 0.8109, 0.5611, 0.7517], ["O", 0.6039, 0.1187, 0.7851], ["Al", 0.6449, 0.9611, 0.776], ["Ga", 0.8304, 0.4993, 0.85], ["O", 0.6811, 0.4634, 0.8251], ["O", 0.3917, 0.1391, 0.6696], ["Ga", 0.8816, 0.3804, 0.926], ["O", 0.7301, 0.3431, 0.7453], ["O", 0.3832, 0.3531, 0.4258], ["O", 0.869, 0.8533, 0.4318], ["O", 0.4657, 0.0614, 0.464], ["O", 0.6567, 0.1561, 0.6778], ["O", 0.746, 0.657, 0.4641], ["O", 0.8308, 0.8264, 0.6905], ["O", 0.3952, 0.8119, 0.5831], ["O", 0.9205, 0.1831, 0.5245], ["O", 0.5746, 0.4989, 0.7049], ["Al", 0.8818, 0.3846, 0.762], ["Al", 0.2955, 0.261, 0.6767], ["Ga", 0.8332, 0.8199, 0.843], ["O", 0.1205, 0.3045, 0.8362], ["Ga", 0.0736, 0.7782, 0.6604], ["Ga", 0.4241, 0.5036, 0.507], ["O", 0.5251, 0.513, 0.4629], ["O", 0.597, 0.6559, 0.8665], ["O", 0.5343, 0.9545, 0.7295], ["O", 0.7756, 0.0534, 0.7402], ["Al", 0.7058, 0.3611, 0.5762], ["N", 0.1385, 0.7042, 0.54], ["Al", 0.1599, 0.4275, 0.6079], ["N", 0.662, 0.2009, 0.5593], ["O", 0.2198, 0.2077, 0.463], ["O", 0.434, 0.6208, 0.5477], ["Ga", 0.8404, 0.5635, 0.5013]]}, "structure_after_r2scan": {"lattice_angstrom": [[10.88, 0.0, 0.0], [0.0, 10.88, 0.0], [0.0, 0.0, 32.38]], "sites_fractional": [["Si", 0.9762, 0.9551, 0.4237], ["Si", 0.268, 0.266, 0.4169], ["Si", 0.9692, 0.4804, 0.4253], ["Si", 0.262, 0.7699, 0.419], ["Si", 0.4638, 0.984, 0.422], ["Si", 0.7679, 0.2657, 0.4178], ["Si", 0.4805, 0.4682, 0.419], ["Si", 0.7696, 0.7437, 0.4244], ["Si", 0.1186, 0.3791, 0.3821], ["Si", 0.3689, 0.1194, 0.3756], ["Si", 0.1207, 0.87, 0.3772], ["Si", 0.3723, 0.6196, 0.3809], ["Si", 0.6255, 0.3709, 0.3767], ["Si", 0.8792, 0.1156, 0.3822], ["Si", 0.6223, 0.8687, 0.3867], ["Si", 0.8733, 0.617, 0.3777], ["Si", 0.0006, 0.2464, 0.3384], ["Si", 0.2434, 0.997, 0.3347], ["Si", 0.9961, 0.7441, 0.3356], ["Si", 0.2457, 0.4994, 0.3374], ["Si", 0.4985, 0.2468, 0.3354], ["Si", 0.746, 0.9943, 0.3396], ["Si", 0.4999, 0.7494, 0.339], ["Si", 0.7475, 0.4984, 0.335], ["Si", 0.125, 0.125, 0.294], ["Si", 0.375, 0.375, 0.294], ["Si", 0.125, 0.625, 0.294], ["Si", 0.375, 0.875, 0.294], ["Si", 0.625, 0.125, 0.294], ["Si", 0.875, 0.375, 0.294], ["Si", 0.625, 0.625, 0.294], ["Si", 0.875, 0.875, 0.294], ["Si", 0.0, 0.0, 0.252], ["Si", 0.25, 0.25, 0.252], ["Si", 0.0, 0.5, 0.252], ["Si", 0.25, 0.75, 0.252], ["Si", 0.5, 0.0, 0.252], ["Si", 0.75, 0.25, 0.252], ["Si", 0.5, 0.5, 0.252], ["Si", 0.75, 0.75, 0.252], ["Si", 0.125, 0.375, 0.21], ["Si", 0.375, 0.125, 0.21], ["Si", 0.125, 0.875, 0.21], ["Si", 0.375, 0.625, 0.21], ["Si", 0.625, 0.375, 0.21], ["Si", 0.875, 0.125, 0.21], ["Si", 0.625, 0.875, 0.21], ["Si", 0.875, 0.625, 0.21], ["Si", 0.0, 0.25, 0.168], ["Si", 0.25, 0.0, 0.168], ["Si", 0.0, 0.75, 0.168], ["Si", 0.25, 0.5, 0.168], ["Si", 0.5, 0.25, 0.168], ["Si", 0.75, 0.0, 0.168], ["Si", 0.5, 0.75, 0.168], ["Si", 0.75, 0.5, 0.168], ["Si", 0.125, 0.125, 0.126], ["Si", 0.375, 0.375, 0.126], ["Si", 0.125, 0.625, 0.126], ["Si", 0.375, 0.875, 0.126], ["Si", 0.625, 0.125, 0.126], ["Si", 0.875, 0.375, 0.126], ["Si", 0.625, 0.625, 0.126], ["Si", 0.875, 0.875, 0.126], ["Si", 0.0007, 0.9996, 0.0827], ["Si", 0.2541, 0.2499, 0.083], ["Si", 0.9976, 0.5014, 0.0809], ["Si", 0.2512, 0.751, 0.082], ["Si", 0.4989, 0.0005, 0.0847], ["Si", 0.75, 0.2597, 0.0824], ["Si", 0.4977, 0.4975, 0.0843], ["Si", 0.7566, 0.7475, 0.0838], ["Si", 0.1356, 0.3805, 0.0401], ["Si", 0.3888, 0.1329, 0.0403], ["Si", 0.1248, 0.8755, 0.0373], ["Si", 0.382, 0.6241, 0.0411], ["Si", 0.6217, 0.3869, 0.0389], ["Si", 0.8803, 0.1338, 0.0423], ["Si", 0.6346, 0.8813, 0.0465], ["Si", 0.8704, 0.626, 0.0351], ["Si", 0.0275, 0.2379, 0.0005], ["Si", 0.2439, 0.0245, 0.002], ["Si", 0.0226, 0.7261, 0.9939], ["Si", 0.238, 0.5269, 0.9964], ["Si", 0.5366, 0.2326, 0.9951], ["Si", 0.7339, 0.0263, 0.0034], ["Si", 0.5261, 0.7458, 0.0051], ["Si", 0.7114, 0.5363, 0.9914], ["Al", 0.5245, 0.798, 0.6156], ["O", 0.1421, 0.5807, 0.8667], ["Ga", 0.4428, 0.4266, 0.7336], ["Ga", 0.9027, 0.994, 0.7031], ["O", 0.0179, 0.0206, 0.9206], ["Al", 0.3669, 0.8616, 0.9339], ["O", 0.2504, 0.2946, 0.6259], ["O", 0.8599, 0.653, 0.5489], ["O", 0.7696, 0.9825, 0.5241], ["Al", 0.9608, 0.5324, 0.6493], ["O", 0.4343, 0.8363, 0.9804], ["Al", 0.6356, 0.5418, 0.657], ["Al", 0.0513, 0.9951, 0.8679], ["O", 0.1247, 0.6199, 0.9855], ["Al", 0.5286, 0.5257, 0.8441], ["O", 0.9545, 0.7938, 0.6128], ["O", 0.2925, 0.5287, 0.6042], ["O", 0.0092, 0.3927, 0.7293], ["O", 0.1621, 0.1973, 0.7031], ["N", 0.9946, 0.5402, 0.4733], ["O", 0.0444, 0.56, 0.6039], ["O", 0.7933, 0.9304, 0.8032], ["O", 0.4904, 0.2632, 0.7392], ["Ga", 0.1311, 0.8615, 0.5111], ["O", 0.0149, 0.0121, 0.749], ["Al", 0.0259, 0.2768, 0.6906], ["O", 0.6739, 0.8484, 0.6042], ["O", 0.5157, 0.0248, 0.5649], ["Al", 0.903, 0.9032, 0.9324], ["O", 0.4888, 0.3913, 0.549], ["Ga", 0.3204, 0.0939, 0.4902], ["O", 0.8659, 0.3708, 0.4338], ["Ga", 0.639, 0.7484, 0.9191], ["O", 0.0029, 0.8436, 0.8638], ["O", 0.8193, 0.0402, 0.6087], ["Ga", 0.0048, 0.6751, 0.8879], ["Ga", 0.7592, 0.2464, 0.51], ["O", 0.6163, 0.4338, 0.6159], ["Al", 0.956, 0.2585, 0.8359], ["Ga", 0.1759, 0.0515, 0.7329], ["Al", 0.2448, 0.2174, 0.8572], ["O", 0.1969, 0.538, 0.7783], ["O", 0.0536, 0.135, 0.5999], ["Ga", 0.2819, 0.6825, 0.5744], ["O", 0.3705, 0.2436, 0.8276], ["Ga", 0.3504, 0.6329, 0.7857], ["Ga", 0.4672, 0.5133, 0.5916], ["O", 0.2772, 0.9957, 0.9506], ["Al", 0.6597, 0.2005, 0.7387], ["Al", 0.6857, 0.0205, 0.5672], ["Ga", 0.298, 0.6079, 0.8918], ["O", 0.4988, 0.854, 0.9001], ["Al", 0.9197, 0.0183, 0.5162], ["N", 0.2571, 0.4823, 0.499], ["O", 0.337, 0.7584, 0.7522], ["O", 0.8159, 0.9391, 0.9736], ["Ga", 0.6528, 0.4997, 0.7649], ["O", 0.3157, 0.0451, 0.7691], ["O", 0.947, 0.4436, 0.8114], ["O", 0.9857, 0.7634, 0.9441], ["O", 0.8815, 0.6638, 0.8402], ["O", 0.7778, 0.8416, 0.8987], ["N", 0.6234, 0.6626, 0.9706], ["O", 0.0178, 0.9444, 0.5523], ["Al", 0.9695, 0.2498, 0.5726], ["Al", 0.892, 0.0657, 0.7852], ["Al", 0.3656, 0.3684, 0.9256], ["O", 0.7078, 0.2088, 0.4597], ["Ga", 0.1116, 0.4736, 0.8238], ["Ga", 0.8605, 0.6639, 0.7113], ["N", 0.6362, 0.1245, 0.9826], ["O", 0.9145, 0.5355, 0.9026], ["O", 0.027, 0.9527, 0.6617], ["O", 0.1405, 0.1358, 0.984], ["Al", 0.5005, 0.7888, 0.8497], ["O", 0.275, 0.0247, 0.6035], ["O", 0.2762, 0.9499, 0.5181], ["O", 0.3606, 0.8765, 0.4326], ["O", 0.1893, 0.737, 0.4629], ["Al", 0.9814, 0.981, 0.6059], ["O", 0.9634, 0.0881, 0.836], ["Al", 0.3818, 0.9063, 0.7448], ["O", 0.0262, 0.9742, 0.4742], ["O", 0.8597, 0.3214, 0.8742], ["Ga", 0.7887, 0.1771, 0.6419], ["O", 0.9889, 0.2872, 0.9548], ["O", 0.2629, 0.935, 0.7034], ["Ga", 0.7937, 0.7695, 0.6338], ["Al", 0.3691, 0.9609, 0.5635], ["Ga", 0.2993, 0.9191, 0.648], ["O", 0.1072, 0.3369, 0.5633], ["O", 0.5416, 0.8713, 0.8065], ["O", 0.5311, 0.6436, 0.6314], ["O", 0.267, 0.7519, 0.9156], ["N", 0.4816, 0.5149, 0.7842], ["N", 0.3169, 0.1943, 0.5413], ["Ga", 0.5225, 0.0483, 0.6807], ["O", 0.843, 0.3054, 0.6052], ["N", 0.0339, 0.6332, 0.6932], ["Al", 0.1416, 0.6007, 0.4919], ["Al", 0.2153, 0.1721, 0.591], ["N", 0.7992, 0.6005, 0.6569], ["Ga", 0.4361, 0.1674, 0.785], ["O", 0.7496, 0.4409, 0.9552], ["Ga", 0.2239, 0.3276, 0.5146], ["O", 0.9093, 0.1695, 0.6824], ["Al", 0.1705, 0.1075, 0.9281], ["O", 0.256, 0.2516, 0.9111], ["O", 0.2903, 0.4148, 0.7054], ["O", 0.4132, 0.4715, 0.8824], ["Ga", 0.139, 0.5142, 0.7237], ["Ga", 0.4917, 0.2143, 0.5515], ["O", 0.3791, 0.6792, 0.8405], ["Al", 0.9965, 0.6837, 0.5714], ["O", 0.1934, 0.068, 0.8715], ["O", 0.2143, 0.7786, 0.6332], ["O", 0.7735, 0.4149, 0.5286], ["O", 0.0456, 0.3896, 0.6516], ["O", 0.4715, 0.3019, 0.9564], ["O", 0.2851, 0.4917, 0.9489], ["O", 0.9021, 0.2324, 0.7845], ["O", 0.472, 0.9073, 0.6525], ["O", 0.81, 0.5639, 0.7533], ["O", 0.6018, 0.1235, 0.7865], ["Al", 0.6421, 0.9664, 0.7776], ["Ga", 0.8289, 0.5014, 0.8519], ["O", 0.6783, 0.4706, 0.8271], ["O", 0.3928, 0.1449, 0.6716], ["Ga", 0.8812, 0.3828, 0.9276], ["O", 0.729, 0.3458, 0.7476], ["O", 0.3837, 0.3546, 0.4293], ["O", 0.8707, 0.8539, 0.4342], ["O", 0.4665, 0.0625, 0.4658], ["O", 0.656, 0.1587, 0.6793], ["O", 0.744, 0.6638, 0.4654], ["O", 0.8292, 0.8304, 0.6921], ["O", 0.3925, 0.8157, 0.5842], ["O", 0.9189, 0.184, 0.5256], ["O", 0.5751, 0.5025, 0.7056], ["Al", 0.8811, 0.3871, 0.7637], ["Al", 0.2939, 0.2645, 0.6776], ["Ga", 0.8347, 0.8221, 0.8441], ["O", 0.1179, 0.3052, 0.8384], ["Ga", 0.0716, 0.781, 0.6615], ["Ga", 0.425, 0.5064, 0.507], ["O", 0.5282, 0.5131, 0.4639], ["O", 0.6008, 0.6653, 0.8674], ["O", 0.5334, 0.9593, 0.731], ["O", 0.7743, 0.0574, 0.742], ["Al", 0.7064, 0.3646, 0.5765], ["N", 0.138, 0.7081, 0.5407], ["Al", 0.1594, 0.4307, 0.6083], ["N", 0.6622, 0.2049, 0.5592], ["O", 0.2195, 0.2108, 0.464], ["O", 0.4356, 0.6238, 0.5482], ["Ga", 0.8401, 0.5698, 0.501]]}, "definitions": "The barrier for holes is the channel's valence edge less the insulator's, and that for electrons is the insulator's conduction edge less the channel's. By our own rule, the glass's valence edge passes over one filled level for every 20 anions, which in oxides usually puts it 0.2 to 0.7 eV under the highest, and with nitrogen can put it further. Its conduction edge passes over up to as many empty levels that are spread over fewer than ten atoms.", "notes_on_the_results": {"why_null": "Most of this design's stacks have no gap, so charge can cross their interfaces and pin the line-up. The mean barriers are left null, as are those of each stack with no gap."}, "run_times": ["r²SCAN and HSE06 on the channel's crystal in our DFT code (8 atoms): 26 s on 16 vCPUs (Intel Xeon).", "melt, quench and vibrations of the glass with PET-MAD, 6 runs (126 atoms): 3,796 to 3,954 s each on 4 vCPUs (AMD EPYC).", "r²SCAN relaxation of the glass in our DFT code, 6 runs (126 atoms): 141 to 302 s each on 16 vCPUs (AMD EPYC).", "levels of the glass in our DFT code, once with HSE06 and twice with dielectric-dependent PBE0, 6 runs (126 atoms): 407 to 602 s each on 16 vCPUs (AMD EPYC).", "melt and quench of the insulator on the channel with PET-MAD, 10 runs (244 atoms): 1,131 to 1,887 s each on 16 vCPUs (AMD EPYC, Intel Xeon).", "r²SCAN relaxation of the stack in our DFT code, 10 runs (244 atoms): 132 to 351 s each on 16 vCPUs (AMD EPYC, Intel Xeon)."]}